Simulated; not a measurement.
{"formula": "La2Pt4SnGe3", "space_group": "P-4m2", "property": "plasma frequency and Fermi velocity", "method": {"name": "r²SCAN", "program": "The DFT code and BoltzTraP2 26.3.1", "known_error": "In our tests on 28 metals, its plasma frequencies missed the measured ones by 13% in the median and were mostly too high, most of all in the magnets Fe and FeSn, at 1.7 and 2.6 times the measured."}, "notes": ["BoltzTraP2 interpolated the bands from 660 irreducible k-points. The sums over the Fermi surface are at 300 K, without spin–orbit coupling. The plasma frequency is Drude's, unscreened. All electrons are taken to have one mean free path λ, which isn't calculated. Correlations that make electrons heavier are left out."], "structure": {"cell": {"a": 4.435, "c": 10.312}, "sites": [["La", "2g", 0, 0.5, 0.2425], ["Pt", "1a", 0, 0, 0], ["Pt", "1b", 0.5, 0.5, 0], ["Pt", "2g", 0, 0.5, 0.6377], ["Sn", "1c", 0.5, 0.5, 0.5], ["Ge", "1d", 0, 0, 0.5], ["Ge", "2g", 0, 0.5, 0.8769]], "relaxed_in": "r²SCAN", "starting_structure": "a calculated one from the Alexandria database"}, "values": {"plasma_frequency_eV": 4.52, "rms_fermi_velocity_1e5_m_per_s": 5.06, "resistivity_times_mean_free_path_1e-16_ohm_m2": 13.2, "lowest_plasma_frequency_eV": 2.9, "highest_plasma_frequency_eV": 5.14, "resistivity_times_mean_free_path_along_best_axis_1e-16_ohm_m2": 10.4, "resistivity_times_mean_free_path_along_worst_axis_1e-16_ohm_m2": 28.7}, "ground_state": {"method": "r²SCAN", "program": "dft", "energy_above_hull_meV_per_atom": 35, "magnetic_order": "none"}, "notes_on_the_results": {"notes": ["The plasma frequency is 5.14 eV in the ab plane and 2.90 along c, with a root mean square of 4.52. On their own k-mesh, these sums have 0.62 states per eV and atom at the Fermi level.", "The resistivity times λ is 10.4 × 10⁻¹⁶ Ω m² in the ab plane and 28.7 along c, with a harmonic mean of 13.2."]}, "run_times": {"this_property": ["r²SCAN single point with band energies (10 atoms, 256 k-points, bands at 50 k-points): 29 s on 4 vCPUs (AMD EPYC).", "r²SCAN single point with band energies, 6 runs (10 atoms, 256 k-points): from 15 s (bands at 115 k-points) to 36 s (bands at 660 k-points) on 16 vCPUs (AMD EPYC), summing to 2.9 min.", "BoltzTraP2, band interpolation and Boltzmann transport, 4 runs (10 atoms, 6 bands): from 4 s (50 irreducible k-points) to 8 s (660 irreducible k-points) on 4 vCPUs (Intel Xeon), summing to 21 s.", "Together these used 49 vCPU-minutes."]}}